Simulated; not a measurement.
{"formula": "LaIrGe", "space_group": "I4_1md", "property": "electric field gradients and quadrupole couplings", "method": {"name": "r²SCAN", "program": "dft", "known_error": "These runs use's own PAW data, which differ from the ground state's."}, "notes": ["The gradients are for atoms at rest. Vzz is the tensor's principal value of largest size. A coupling is the size of eQVzz/h, for the isotope's tabulated quadrupole moment Q (Stone, IAEA, INDC(NDS)-0833, 2021).", "Spin–orbit coupling is left out, which can move the gradients at and beside Ir. In our tests it moved some heavy elements' by next to nothing, and Bi's in Bi₂Se₃ by over half.", "The remaining notes are on the crystal's structure and ground state.", "A real form can lie above another if it is made at high pressure or temperature. DFT can also misrank two forms, as r²SCAN puts rutile above anatase, and hcp Co above bcc."], "caution": "Some of these results are doubtful; see the notes after them.", "structure": {"cell": {"a": 4.372, "c": 14.246}, "sites": [["La", "4a", 0, 0, 0], ["Ir", "4a", 0, 0, 0.4061], ["Ge", "4a", 0, 0, 0.5785]], "relaxed_in": "r²SCAN", "starting_structure": "a calculated one from the Materials Project"}, "values": {"sites": {"La": {"Vzz_1e21_V_per_m2": -7.74, "asymmetry": 0.27, "isotope": "139La", "quadrupole_coupling_size_MHz": 38.5, "highest_NQR_line_MHz": 8.2}, "Ir": {"Vzz_1e21_V_per_m2": 30.1, "asymmetry": 0.85, "Vzz_axis": "at right angles to c", "isotope": "191Ir", "quadrupole_coupling_size_MHz": 595, "highest_NQR_line_MHz": 331}, "Ge": {"Vzz_1e21_V_per_m2": 9.22, "asymmetry": 0.55, "isotope": "73Ge", "quadrupole_coupling_size_MHz": 43.7, "highest_NQR_line_MHz": 7.1}}}, "ground_state": {"method": "r²SCAN", "program": "dft", "energy_above_hull_meV_per_atom": 6, "magnetic_order": "none"}, "notes_on_the_results": {"notes": ["By Löwdin's projections in the DFT code, Ir's d orbitals hold 8.12 electrons, and dxy + dx²−y² − (dxz + dyz)/2 − dz² is −0.18, with z along the axis of Vzz. These counts move charge from anions to cations, so they compare only between sites with like neighbours, and to about 0.03 electron. A positive imbalance makes Vzz more positive, but uneven p orbitals, which aren't counted, often outweigh it.", "The gradient at Ir is less sure than the known error says.", "At La and Ge, a coarser mesh of k-points may change the gradient by up to a quarter, or by 0.04 × 10²¹ V/m² where it is small.", "Where the asymmetry is near 1, Vzz's sign and axis say little.", "The remaining notes are on the crystal's structure and ground state.", "The crystal lies 6 meV per atom above another structure of this formula, one built by analogy with a form of LaIrSi, in space group P2_13."]}, "run_times": {"this_property": ["r²SCAN single point with electric field gradients (6 atoms, 3,087 k-points): 2.0 min on 4 vCPUs (Intel Xeon).", "r²SCAN single point with electric field gradients on a coarser k-mesh as a check (6 atoms, 1,728 k-points): 33 s on 4 vCPUs (Intel Xeon).", "r²SCAN single point (6 atoms, 800 k-points): 21 s on 4 vCPUs (AMD EPYC).", "Together these used 12 vCPU-minutes."]}}